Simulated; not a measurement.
{"formula": "Y2PdGeSi", "space_group": "C2/m", "property": "electric field gradients and quadrupole couplings", "method": {"name": "r²SCAN", "program": "our DFT code", "known_error": "In our tests on 74 crystals, none a known magnet or with a U, 83 quadrupole couplings lay typically 10% from the measured ones, but small ones can be far off, and in four salts with nearly degenerate d orbitals Fe's Mössbauer splittings were mostly 1.6 to 3 times too large."}, "notes": ["The gradients are for atoms at rest. Vzz is the tensor's principal value of largest size. A coupling is the size of eQVzz/h, for the isotope's tabulated quadrupole moment Q (Stone, IAEA, INDC(NDS)-0833, 2021). A site's number counts its element's sites in the structure's order.", "The gradient at Pd is what is left of large parts that cancel. In our repeats of gradients over 0.3 × 10²¹ V/m² that passed our other checks, our DFT code's and VASP's sizes differed by over a quarter at 3 of 36 sites of Pd and 12 of 55 of Pt.", "The gradients are those of the magnetic state, whose order, uneven filling of the orbitals or slight distortion can give a site a gradient or an asymmetry that the structure's symmetry forbids. Where it makes a site's atoms differ, the largest is given. An NQR line leaves out the hyperfine field of that order, which would split it.", "The remaining notes are on the crystal's structure and ground state.", "r²SCAN can give a metal moments that are too large, or that the real one lacks, and can choose the wrong order."], "caution": "Some of these results are doubtful; see the notes after them.", "structure": {"cell": {"a": 10.591, "b": 4.248, "c": 10.238, "beta": 118.11}, "sites": [["Y", "4i", 0.0032, 0, 0.3259], ["Y", "4i", 0.1865, 0, 0.1081], ["Pd", "4i", 0.2692, 0, 0.6308], ["Ge", "4i", 0.4799, 0, 0.1178], ["Si", "4i", 0.368, 0, 0.4358]], "relaxed_in": "r²SCAN", "starting_structure": "a calculated one from the Open Quantum Materials Database"}, "values": {"sites": {"Y1": {"Vzz_1e21_V_per_m2": 1.39, "asymmetry": 0.22}, "Y2": {"Vzz_1e21_V_per_m2": -3.63, "asymmetry": 0.44}, "Pd": {"Vzz_1e21_V_per_m2": 4.92, "asymmetry": 0.21, "isotope": "105Pd", "quadrupole_coupling_size_MHz": 78.5, "highest_NQR_line_MHz": 23.3}, "Ge": {"Vzz_1e21_V_per_m2": 10.0, "asymmetry": 0.79, "Vzz_axis": "towards a neighbouring Ge", "isotope": "73Ge", "quadrupole_coupling_size_MHz": 47.4, "highest_NQR_line_MHz": 7.49}, "Si": {"Vzz_1e21_V_per_m2": 2.37, "asymmetry": 0.66}}}, "ground_state": {"method": "r²SCAN", "program": "our DFT code", "energy_above_hull_meV_per_atom": 0, "magnetic_order": "ferromagnetic"}, "notes_on_the_results": {"notes": ["By Löwdin's projections, Ge's p orbital along the axis of Vzz holds 0.89 electrons, and the two across it 1.15 each on average. These counts move charge from anions to cations, so they compare only between sites with like neighbours, and to about 0.03 electron. In our tests such counts followed large changes of a gradient, but not always those of about 10%.", "At Y1, Y2, Pd and Si, a coarser mesh of k-points may change the gradient by up to a quarter, or by 0.04 × 10²¹ V/m² where it is small."]}, "run_times": {"this_property": ["Our DFT code, r²SCAN single point with electric field gradients, 2 runs (10 atoms, spin-polarised): 66 s (960 k-points) and 3.2 min (2,304 k-points) on 16 vCPUs (AMD EPYC).", "Our DFT code, r²SCAN single point (10 atoms, 512 k-points, spin-polarised): 68 s on 16 vCPUs (AMD EPYC).", "Together these used 87 vCPU-minutes."]}}